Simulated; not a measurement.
{"formula": "V12AuGe3", "space_group": "Pmmm", "property": "orbital make-up of the electronic states", "method": {"name": "r²SCAN, with Löwdin's projections of the states", "program": "our DFT code", "known_error": "In our tests on 61 crystals, our DFT code and VASP agreed within 0.05 eV on a centre and 1 point on a share nine times in ten, but another choice of orbitals often changes a share by 10 to 60% of itself, and typically moves a centre by 0.1 eV, or by 0.3 for an early metal's d and 0.7 for a metal's p."}, "notes": ["Our DFT code projects the states on free atoms' orbitals, made orthogonal by Löwdin's method, and our own script averages over energy, so counts and shares are approximate.", "A shell's centre is the mean energy of the middle 80% of its filled states, over all its element's atoms, and its marks are the means around their 10% and 90% points. Its count includes its share of the bonds, so a formally empty shell has one too.", "Energies are from the Fermi level, and states are counted down to −12 eV, or −17 for V 3d, Ge 4s and Ge 4p. A shell may have gaps between its marks, so its centre is a mean and needn't be a level. Weight in a distant band can pull a mark far out, and the centre too.", "Densities of states are of both spins, and are converged to about 5%, except beside narrow peaks and in dips. Those at the Fermi level are averaged over about 0.1 eV, so beside a steep edge they take in its tail.", "The rest of the states lies in shells that aren't named, such as most elements' outer s, or in no orbital, as between the atoms. Most metals' empty p shells aren't projected on, so their neighbours' counts and shares take in part of that weight.", "These states are calculated without spin–orbit coupling, which would split Au 5d.", "The remaining notes are on the crystal's structure and ground state.", "r²SCAN can give a metal moments that are too large, or that the real one lacks, and can choose the wrong order."], "caution": "The crystal's structure or ground state is in some doubt; see the notes after the results.", "structure": {"cell": {"a": 4.812, "b": 4.772, "c": 9.539}, "sites": [["V", "2m", 0, 0.248, 0], ["V", "2n", 0, 0.2549, 0.5], ["V", "2s", 0.5, 0, 0.1256], ["V", "2s", 0.5, 0, 0.3706], ["V", "4x", 0.2477, 0.5, 0.2558], ["Au", "1f", 0.5, 0.5, 0], ["Ge", "1h", 0.5, 0.5, 0.5], ["Ge", "2q", 0, 0, 0.2524]], "relaxed_in": "r²SCAN", "starting_structure": "a calculated one from the Alexandria database"}, "values": {"filled_shells": {"V 3d": {"electrons_per_atom": 4.0, "centre_eV": -1.56, "lower_mark_eV": -4.0, "upper_mark_eV": -0.3}, "Au 5d": {"electrons_per_atom": 9.4, "centre_eV": -6.14, "lower_mark_eV": -6.3, "upper_mark_eV": -4.8}, "Ge 4s": {"electrons_per_atom": 1.4, "centre_eV": -9.67, "lower_mark_eV": -10.3, "upper_mark_eV": -6.9}, "Ge 4p": {"electrons_per_atom": 3.3, "centre_eV": -3.68, "lower_mark_eV": -5.3, "upper_mark_eV": -1.6}}, "states_at_the_fermi_level_per_eV_per_atom": 0.94, "mean_states_per_eV_per_atom_in_ranges_from_the_fermi_level": {"−1.5 to 0 eV": 1.14, "−0.3 to 0 eV": 1.15, "0 to 0.3 eV": 0.75, "0 to 1.5 eV": 0.74}, "shares_at_the_fermi_level_percent": {"V 3d": 87, "Ge 4p": 3, "Au 5d": 1, "the rest": 9}, "states_at_the_fermi_level_per_eV_per_atom_of_its_element": {"V 3d": 1.08, "Au 5d": 0.17, "Ge 4s": 0.013, "Ge 4p": 0.15}}, "ground_state": {"method": "r²SCAN", "program": "our DFT code", "energy_above_hull_meV_per_atom": 7, "magnetic_order": "antiferromagnetic"}, "notes_on_the_results": {"notes": ["Within 1.5 eV of the Fermi level the density of states, per eV and atom and averaged over about 0.1 eV, is highest (1.41) at the lower end of that range. Within 1.5 eV of the Fermi level it is lowest (0.54) at +0.70 eV.", "The remaining notes are on the crystal's structure and ground state.", "In its magnetic order, a distortion shifts atoms by up to 0.01 Å, which is averaged out in the structure that is given."]}, "run_times": {"this_property": ["Our DFT code, r²SCAN single point with density of states (32 atoms, 128 k-points, 686-point k-mesh for the density of states, spin-polarised): 9.6 min on 16 vCPUs (AMD EPYC)."]}}